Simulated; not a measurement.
{"formula": "CuSe", "space_group": "P6_3/mmc", "property": "plasma frequency and Fermi velocity", "method": {"name": "r²SCAN", "program": "The DFT code and BoltzTraP2 26.3.1", "known_error": "In our tests on 28 metals, its plasma frequencies missed the measured ones by 13% in the median and were mostly too high, most of all in the magnets Fe and FeSn, at 1.7 and 2.6 times the measured."}, "notes": ["BoltzTraP2 interpolated the bands from 224 irreducible k-points. The sums over the Fermi surface are at 300 K, without spin–orbit coupling. The plasma frequency is Drude's, unscreened. All electrons are taken to have one mean free path λ, which isn't calculated. Correlations that make electrons heavier are left out."], "values": {"plasma_frequency_eV": 3.29, "rms_fermi_velocity_1e5_m_per_s": 5.34, "resistivity_times_mean_free_path_1e-16_ohm_m2": 24.6, "lowest_plasma_frequency_eV": 1.49, "highest_plasma_frequency_eV": 3.88, "resistivity_times_mean_free_path_along_best_axis_1e-16_ohm_m2": 17.7, "resistivity_times_mean_free_path_along_worst_axis_1e-16_ohm_m2": 111}, "structure": {"cell": {"a": 3.985, "c": 17.351}, "sites": [["Cu", "2c", "1/3", "2/3", 0.25], ["Cu", "4f", "1/3", "2/3", 0.6077], ["Se", "2d", "1/3", "2/3", 0.75], ["Se", "4e", 0, 0, 0.0693]], "relaxed_in": "r²SCAN", "starting_structure": "a calculated one from the Materials Project"}, "ground_state": {"method": "r²SCAN", "program": "dft", "energy_above_hull_meV_per_atom": 22, "magnetic_order": "none"}, "notes_on_the_results": {"notes": ["The plasma frequency is 3.88 eV in the ab plane and 1.49 along c, with a root mean square of 3.29. On their own k-mesh, these sums have 0.29 states per eV and atom at the Fermi level.", "The resistivity times λ is 17.7 × 10⁻¹⁶ Ω m² in the ab plane and 111 along c, with a harmonic mean of 24.6.", "The remaining notes are on the crystal's structure and ground state.", "The crystal lies 22 meV per atom above another structure of this formula, one from our own calculations in space group P-3m1."]}, "run_times": {"this_property": ["r²SCAN single point with band energies (12 atoms, 300 k-points, bands at 38 k-points): 25 s on 4 vCPUs (AMD EPYC).", "r²SCAN single point with band energies, 4 runs (12 atoms, 300 k-points): from 12 s (bands at 99 k-points) to 31 s (bands at 320 k-points) on 16 vCPUs (AMD EPYC), summing to 83 s.", "BoltzTraP2, band interpolation and Boltzmann transport, 3 runs (12 atoms, 12 bands): from 5 s (38 irreducible k-points) to 7 s (224 irreducible k-points) on 4 vCPUs (AMD EPYC), summing to 17 s.", "Together these used 25 vCPU-minutes."]}}